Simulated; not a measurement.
{"formula": "Mg8NiAg2", "space_group": "C2/m", "property": "plasma frequency and Fermi velocity", "method": {"name": "r²SCAN", "program": "The DFT code and BoltzTraP2 26.3.1", "known_error": "In our tests on 28 metals, its plasma frequencies missed the measured ones by 13% in the median and were mostly too high, most of all in the magnets Fe and FeSn, at 1.7 and 2.6 times the measured."}, "notes": ["BoltzTraP2 interpolated the bands from 2093 irreducible k-points. The sums over the Fermi surface are at 300 K, without spin–orbit coupling. The plasma frequency is Drude's, unscreened. All electrons are taken to have one mean free path λ, which isn't calculated. Correlations that make electrons heavier are left out."], "structure": {"cell": {"a": 15.163, "b": 4.673, "c": 6.488, "beta": 112.51}, "sites": [["Mg", "4i", 0.1054, 0, 0.4198], ["Mg", "4i", 0.155, 0, 0.9236], ["Mg", "4i", 0.3146, 0, 0.7554], ["Mg", "4i", 0.4823, 0, 0.2192], ["Ni", "2a", 0, 0, 0], ["Ag", "4i", 0.3176, 0, 0.3233]], "relaxed_in": "r²SCAN", "starting_structure": "a calculated one from the Alexandria database"}, "values": {"plasma_frequency_eV": 5.84, "rms_fermi_velocity_1e5_m_per_s": 8.41, "resistivity_times_mean_free_path_1e-16_ohm_m2": 12.9, "lowest_plasma_frequency_eV": 5.09, "highest_plasma_frequency_eV": 6.2, "resistivity_times_mean_free_path_along_best_axis_1e-16_ohm_m2": 11.8, "resistivity_times_mean_free_path_along_worst_axis_1e-16_ohm_m2": 16.0}, "ground_state": {"method": "r²SCAN", "program": "dft", "energy_above_hull_meV_per_atom": 47, "magnetic_order": "none"}, "notes_on_the_results": {"notes": ["The plasma frequency is 6.20 eV at 7° from c, 6.15 along b and 5.09 at 7° from the normal to the bc plane, with a root mean square of 5.84. On their own k-mesh, these sums have 0.36 states per eV and atom at the Fermi level.", "The resistivity times λ is 16.0 × 10⁻¹⁶ Ω m² at 3° from the normal to the bc plane and 11.8 across that direction, with a harmonic mean of 12.9."]}, "run_times": {"this_property": ["r²SCAN single point with band energies, 8 runs (11 atoms, 243 k-points): from 13 s (bands at 296 k-points) to 45 s (bands at 1,047 k-points) on 16 vCPUs (Intel Xeon), summing to 3.2 min.", "BoltzTraP2, band interpolation and Boltzmann transport, 4 runs (11 atoms, 7 bands): from 10 s (102 irreducible k-points) to 26 s (2,093 irreducible k-points) on 4 vCPUs (Intel Xeon), summing to 62 s.", "Together these used 56 vCPU-minutes."]}}